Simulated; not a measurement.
{"material": "amorphous C₈₃Si₁₇ at 2.499 g/cm³", "nominal_atomic_percent": {"C": 83.0, "Si": 17.0}, "how_its_cells_were_made": "Learned potentials (NEPs) cooled 6 melts of about 100 atoms (starting temperature 4100 to 4800 K) at 36 to 670 K/ps, at the stated density. Of several coolings of each, the amorphous one of lowest energy was annealed by the learned potential PET-MAD. The amorphous ones were 5 from NEP89. VASP, in r²SCAN+rVV10 without spin, then relaxed each glass's atoms at 0 K. Springs hindered gas molecules from forming while it was hot. The density is an input. So fast a quench leaves far more dangling bonds than a real film has, and the composition may really crystallise or unmix.", "remarks": ["Some of these results are doubtful; see the notes after them."], "cells": 5, "density": {"method": "It's an input.", "g_per_cm3": 2.5}, "pressure": {"method": "The static pressure at that density, in r²SCAN+rVV10 by our DFT code.", "known_error": "It was within 1.5 GPa of VASP's in 19 films. It depends on the quench, and isn't a prediction of a deposited film's stress.", "gpa": -1.1}, "thermal_conductivity": {"method": "Calculated by the harmonic theory of Allen and Feldman, in r²SCAN+rVV10 without spin, by our plane-wave PAW DFT code. That relaxed each cell's atoms again at its volume, to 0.003 eV/Å, and found its force constants by perturbation theory, at 500 eV and the k-point (¼, ¼, ¼). They were interpolated to 4×4×4 wavevectors. The long-ranged forces of the Born charges are left out in every cell, where the filled and empty levels at that k-point, which may be a defect's, lie within 0.5 eV, and the levels there are smeared by 0.05 eV. A mode's diffusivity sums its couplings to the others by the heat flux, and we gave that sum's delta function a Gaussian's standard deviation of 2.2 to 2.4 meV, which is four spacings of the lower half of the modes. The modes have Bose–Einstein statistics, and the structure is frozen at every temperature. Anharmonicity, the long free paths of sound waves, any electrons' heat and a film's interfaces are left out.", "known_error": "It failed its check, and can read far too low. For 17 films of silicon nitride, silicon and carbon at room temperature, it gave a median 0.7 of the measured value, and 0.4 to 1.0 for eight in ten. It told them apart no better than one constant does. Hydrogenated silicon came out at a third of the measured value, and a bulk diamond-like carbon at under a tenth. Three carbon films read 0.8 to 1.5 at room temperature, and 0.4 to 0.9 at 100 K.", "numerical_tests": "In tests on ten networks' cells, more k-points moved the value at 300 K by 1% or less, and the Born charges' forces by up to 3%. Twice the atoms raised silicon's by 11%. VASP's force constants, with our own sum, agreed within about 1% in one cell.", "cautions": ["Some of these results are doubtful; see the notes after them."], "at_300_k_w_per_m_k": 1.33, "its_standard_error_over_the_cells": 0.02, "by_cell_at_300_k_w_per_m_k": {"1": 1.38, "2": 1.26, "3": 1.32, "4": 1.36, "5": 1.35}, "thermal_diffusivity_at_300_k_mm2_per_s": 0.703, "by_temperature_w_per_m_k": {"100 K": 0.43, "150 K": 0.723, "200 K": 0.973, "250 K": 1.17, "300 K": 1.33, "400 K": 1.56, "500 K": 1.69, "600 K": 1.79}, "notes_on_the_results": {"cautions": ["In every cell, halving or doubling the Gaussian changes the value at 100 K by 17 to 20%."]}}, "minimum_thermal_conductivity": {"method": "Cahill and Pohl's formula, for comparison, with the speeds of sound from Voigt's averages of VASP's r²SCAN+rVV10 elastic constants. For those a learned potential proposed how the ions follow a strain.", "known_error": "For 17 films, the value at 300 K was a median 0.75 of the measured one, and 0.55 to 1.5 for eight in ten. It told them apart no better than one constant does.", "longitudinal_and_transverse_speeds_km_per_s": [11.2, 6.59], "at_300_k_w_per_m_k": 1.7, "at_high_temperature_w_per_m_k": 3.0}, "thermodynamics": {"method": "Our harmonic sums over the same r²SCAN+rVV10 modes of our DFT code, at constant volume.", "known_error": "They weren't checked against measurements. They leave out anharmonicity, expansion, the glass transition and the configurational entropy.", "heat_capacity_j_per_g_k": {"100 K": 0.152, "150 K": 0.309, "200 K": 0.47, "250 K": 0.622, "300 K": 0.759, "400 K": 0.983, "500 K": 1.15, "600 K": 1.27}, "vibrational_entropy_at_300_k_j_per_k_and_mole_of_atoms": 7.58, "zero_point_energy_mev_per_atom": 140.0}, "vibrations": {"method": "Our sums over the same harmonic r²SCAN+rVV10 modes and Allen–Feldman diffusivities of our DFT code, with the cells pooled. A participation ratio is 1 where all atoms share a mode's energy equally.", "known_error": "They weren't checked against measurements. In four cells of various glasses, VASP's wavenumbers agreed within about 5 cm⁻¹ (root mean square). So small a cell describes the lowest band poorly, and overstates a localised mode's participation ratio.", "columns": ["per cent of the modes", "their mean diffusivity in mm²/s", "per cent of the conductivity at 300 K", "their mean participation ratio at Γ"], "by_wavenumber_per_cm": {"0 to 100": [0.6, 3.745, 6.8, 0.16], "100 to 200": [4.6, 1.213, 16.7, 0.29], "200 to 300": [7.7, 0.924, 20.0, 0.37], "300 to 400": [9.2, 0.748, 17.4, 0.37], "400 to 500": [9.9, 0.648, 14.1, 0.41], "500 to 600": [9.1, 0.561, 9.4, 0.46], "600 to 700": [9.2, 0.486, 6.7, 0.43], "700 to 800": [9.1, 0.391, 4.3, 0.38], "800 to 900": [7.2, 0.33, 2.2, 0.29], "900 to 1000": [5.5, 0.279, 1.1, 0.24], "1000 to 1100": [5.0, 0.248, 0.7, 0.22], "1100 to 1200": [5.1, 0.166, 0.3, 0.2], "1200 to 1300": [5.3, 0.098, 0.1, 0.17], "1300 to 1400": [4.8, 0.079, 0.1, 0.13], "1400 to 1500": [4.4, 0.049, 0.0, 0.11], "1500 to 1600": [2.5, 0.029, 0.0, 0.08], "1600 to 1700": [0.5, 0.007, 0.0, 0.04], "1700 to 1800": [0.2, 0.009, 0.0, 0.03], "1800 to 1900": [0.1, 0.027, 0.0, 0.04]}}, "notes_on_the_results": {"remarks": ["1 of the 6 melts ended with crystallites or stacked layers, and is left out."]}, "run_times": ["r²SCAN+rVV10 relaxation, perturbation theory and Allen–Feldman sums in our DFT code, 5 runs (100 atoms): 366 to 441 s each on 16 vCPUs (AMD EPYC)."]}